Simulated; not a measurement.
{"material": "amorphous In₇₄Hf₂₆ oxide", "nominal_atomic_percent": {"Hf": 9.89, "In": 28.14, "O": 61.98}, "how_its_cells_were_made": "The learned potential PET-MAD-S 1.6 cooled 6 melts of about 100 atoms (starting temperature 3900 to 4500 K) at 85 to 290 K/ps, with its pressure corrected to DFT's, to 45% of their starting temperature, and then to 300 K in a few ps. VASP, in r²SCAN+rVV10 without spin, then relaxed each glass's atoms and volume at 0 K. Springs kept the hot anions from pairing. So fast a quench leaves more disorder than a real glass has, and the composition may really crystallise or unmix.", "cell": "Number 1 of 5. One cell's values scatter about the glass's.", "atoms_in_the_cell": {"Hf": 10, "In": 28, "O": 62}, "structure": {"method": "A learned potential's quench, last relaxed in r²SCAN+rVV10 by our DFT code.", "cubic_cell_side_angstrom": 10.966, "positions_angstrom": {"Hf": [[1.66, 0.76, 9.72], [7.35, 9.44, 3.98], [0.36, 1.82, 6.92], [3.91, 2.83, 7.91], [10.05, 4.04, 4.64], [9.79, 0.68, 4.32], [6.39, 2.55, 10.48], [7.37, 1.63, 2.41], [2.59, 9.32, 6.81], [3.74, 5.5, 10.67]], "In": [[7.76, 1.04, 7.6], [3.55, 2.5, 1.36], [4.23, 6.18, 5.84], [1.43, 5.43, 7.58], [6.42, 8.63, 7.37], [2.83, 3.58, 4.84], [9.69, 1.56, 10.19], [1.47, 8.21, 9.79], [5.8, 4.82, 2.46], [4.85, 10.45, 1.81], [0.69, 6.48, 1.6], [9.3, 7.12, 9.65], [8.84, 4.82, 1.3], [9.81, 9.42, 7.2], [3.79, 7.71, 3.12], [2.13, 0.45, 3.99], [5.2, 0.45, 5.42], [6.42, 5.47, 8.46], [6.66, 3.55, 5.39], [1.15, 10.24, 1.32], [4.5, 10.74, 9.27], [1.04, 7.18, 5.02], [7.48, 10.19, 10.37], [0.8, 4.33, 10.33], [9.28, 4.21, 8.18], [6.1, 7.57, 0.64], [8.29, 6.44, 5.64], [0.46, 2.73, 2.09]], "O": [[5.38, 1.42, 1.02], [2.22, 7.46, 7.9], [1.9, 1.35, 0.89], [0.33, 0.5, 2.84], [10.16, 6.02, 0.3], [5.93, 6.68, 6.8], [8.43, 7.61, 7.38], [2.26, 5.43, 5.69], [4.84, 3.99, 0.63], [10.56, 8.57, 8.95], [5.97, 0.3, 3.41], [8.13, 5.37, 9.6], [2.05, 4.08, 1.09], [5.2, 6.52, 9.79], [0.89, 3.1, 4.12], [5.47, 9.62, 10.93], [6.32, 0.84, 9.39], [8.22, 2.59, 9.08], [10.96, 0.03, 10.63], [10.26, 3.2, 0.41], [7.67, 4.62, 6.93], [2.95, 9.94, 2.54], [2.62, 9.97, 10.3], [3.27, 7.96, 5.26], [10.89, 3.88, 6.78], [1.73, 10.94, 7.87], [9.16, 2.37, 3.17], [3.31, 10.62, 5.42], [4.66, 3.97, 6.18], [8.42, 10.84, 2.93], [10.37, 5.97, 5.37], [8.09, 7.7, 4.08], [9.61, 2.19, 5.69], [10.47, 4.81, 2.7], [8.91, 10.17, 5.4], [2.3, 2.62, 6.68], [0.59, 8.41, 0.77], [7.88, 8.24, 10.72], [4.49, 5.68, 3.83], [4.74, 1.16, 7.33], [7.15, 6.03, 1.6], [5.54, 3.63, 8.97], [1.76, 7.13, 3.14], [5.72, 8.65, 2.63], [3.51, 1.71, 9.65], [0.67, 8.88, 6.09], [4.43, 9.26, 7.84], [7.43, 3.31, 1.07], [4.21, 6.73, 1.26], [7.75, 9.99, 8.25], [1.9, 6.32, 10.69], [0.58, 2.43, 9.08], [6.99, 1.55, 5.79], [8.11, 4.7, 4.38], [0.58, 0.53, 5.41], [3.38, 2.09, 3.47], [2.81, 4.48, 8.96], [9.86, 0.64, 7.92], [10.8, 5.5, 8.85], [7.99, 0.95, 0.43], [6.16, 9.55, 5.56], [6.15, 3.02, 3.42]]}}, "density": {"method": "The volume that VASP's r²SCAN+rVV10 gave after the learned potential's quench.", "known_error": "It was 4% from the measured density (root mean square) in 45 oxide glasses and dense films.", "g_per_cm3": 7.54}, "thermal_conductivity": {"method": "Calculated by the harmonic theory of Allen and Feldman, in r²SCAN+rVV10 without spin, by our plane-wave PAW DFT code. That relaxed the cell's atoms again at its volume, to 0.003 eV/Å, and found its force constants by perturbation theory, at 500 eV and Γ. They were interpolated to 4×4×4 wavevectors, with the long-ranged forces of the Born charges. A mode's diffusivity sums its couplings to the others by the heat flux, and we gave that sum's delta function a Gaussian's standard deviation of 1 meV, which is four spacings of the lower half of the modes. The modes have Bose–Einstein statistics, and the structure is frozen at every temperature. Anharmonicity, the long free paths of sound waves, any electrons' heat and a film's interfaces are left out.", "known_error": "It usually reads low, and it failed its check on films. For about 55 bulk oxide glasses at room temperature, it gave a median 0.8 of the measured value, and 0.65 to 1.1 for eight in ten. About a quarter of those were measured as diffusivities, which we multiplied by our own heat capacities. For 19 oxide and nitride films the median was 0.8 too, but that range was 0.5 to 1.6, and it predicted the changes between one laboratory's films no better than assuming none. In–Zn and In–Ga–Zn oxides read 0.45 to 0.75, and no oxide of Hf or Zr could be checked. Other temperatures are nearly unchecked, and the cold values can be much lower still, as Si₃N₄'s was at 100 K.", "at_300_k_w_per_m_k": 0.78, "along_x_y_and_z_at_300_k_w_per_m_k": [0.762, 0.777, 0.8], "by_temperature_w_per_m_k": {"100 K": 0.436, "150 K": 0.572, "200 K": 0.668, "250 K": 0.734, "300 K": 0.78, "400 K": 0.835, "500 K": 0.865, "600 K": 0.883}}, "dielectric_response": {"method": "Perturbation theory in r²SCAN+rVV10 by our DFT code, on a shifted 2×2×2 mesh, with the ions' part from the harmonic modes at Γ. One soft mode can dominate that part in a cell.", "known_error": "These weren't themselves checked against measurements. In 356 oxide cells both constants were a median 2% above those of a method in VASP, whose static constant erred by about 25% against measured oxides. That one was 1.6 to 1.8 times too high for five of nine films with much La or Zr, and only 0.4 to 0.6 of the four highest measured constants, those of Nb₂O₅, SrTa₂O₆, LaLuO₃ and a bismuth borate.", "electronic_dielectric_constant": 4.4, "static_dielectric_constant": 18.1, "mean_born_charges_e": {"Hf": 4.88, "In": 3.28, "O": -2.27}}, "notes_on_the_results": {"remarks": ["1 of the 6 melts showed Bragg peaks at first, and ended amorphous only when cooled again, faster.", "One melt gave no relaxation. The relaxation stalled."]}, "run_times": ["r²SCAN+rVV10 relaxation, perturbation theory with a field and Allen–Feldman sums in our DFT code (100 atoms): 790 s on 16 vCPUs (AMD EPYC)."]}